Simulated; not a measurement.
{"formula": "CoNi3", "space_group": "Pmm2", "property": "Bader charges", "method": {"name": "r²SCAN, with Bader's analysis of the density", "program": "our DFT code", "known_error": "In our tests on over 100 crystals, our DFT code's and VASP's mean charges of an element differed by 0.01 e in the median, and by about 0.3 e at most, in perchlorates, where our DFT code's match a calculation with all the electrons."}, "notes": ["A Bader charge is not an oxidation state: in a salt it's usually smaller, and in an alloy it also counts how the atoms share the space.", "Our own script averages the atoms' charges, and gives any maximum of the density on a bond between two like atoms of a non-metal or metalloid to those atoms.", "Electrons between the atoms, as in an electride, count as an atom's unless the density has a maximum there.", "The remaining notes are on the crystal's structure and ground state.", "r²SCAN puts the magnetic metals Cr, Fe and Co too low in energy beside many of their compounds, so one that has been made can seem unstable, most of all where that element is among its competing phases.", "r²SCAN can give a metal moments that are too large, or that the real one lacks, and can choose the wrong order."], "values": {"mean_charges_e": {"Co": 0.18, "Ni": -0.06}, "mean_basin_volumes_Å3": {"Co": 10.4, "Ni": 10.6}}, "structure": {"cell": {"a": 2.452, "b": 4.018, "c": 4.29}, "sites": [["Co", "1a", 0, 0, 0], ["Ni", "1b", 0, 0.5, 0.3256], ["Ni", "1c", 0.5, 0, 0.4986], ["Ni", "1d", 0.5, 0.5, 0.8252]], "relaxed_in": "r²SCAN", "starting_structure": "a calculated one from the Alexandria database"}, "ground_state": {"method": "r²SCAN", "program": "our DFT code", "energy_above_hull_meV_per_atom": 36, "magnetic_order": "ferromagnetic"}, "notes_on_the_results": {"notes": ["The remaining notes are on the crystal's structure and ground state.", "Another structure of this formula, one built by analogy with a form of CoPt₃, in space group R-3m, lies 21 meV per atom below the crystal."]}, "run_times": {"this_property": ["Our DFT code, r²SCAN single point with Bader charges (4 atoms, 5,016 k-points, spin-polarised): 2.0 min on 16 vCPUs (Intel Xeon)."]}}